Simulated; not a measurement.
{"material": "AlN with Y on 8.33% of the cation sites, as a (0001) film at -2% biaxial strain", "wanted": "its permittivity, stiffness and piezoelectric constants", "series": ["AlN with 4 X on cation sites, in a cell of 48 formula units, as a film at -2% strain: the element X changes", "AlN with 4 Y on cation sites, in a cell of 48 formula units, as a film: the strain changes", "Wurtzites with 4 Y on cation sites, in a cell of 48 formula units, as a film at -2% strain: the host changes", "AlN with n Y on cation sites, in a cell of 48 formula units, as a film at -2% strain: the number n changes"], "method": "Plane-wave PAW DFT in our DFT code, at 0 K, in a neutral periodic cell of 48 formula units, Al44Y4N48, with a smooth cutoff centred at 570 eV (510 in HSE06). Structures were searched with the learned potential PET-MAD, and relaxed on the forces of r²SCAN+rVV10. The cations are in one fixed quasi-random arrangement. The film is a bulk cell with no surfaces, whose plane is held at this strain from the same composition's stress-free wurtzite phase (positive is tensile). Its height is free. Values in r²SCAN, PBEsol and LDA are each relaxed again in that functional, on its own lattice. Gaps are between the last filled and the first empty level on four k-points that include Γ, after a search for lower electronic states, and HSE06's are on the r²SCAN+rVV10 structures. Optical permittivities and Born charges are by perturbation theory, on k-points that our DFT code refines. The ions' harmonic response, the stiffness and the Berry phases are by finite differences on the k-point (¼, ¼, ¼).", "definitions": "Permittivities are relative and at fixed strain, stiffnesses are at fixed field, and piezoelectric constants are the proper ones. All are those of one domain, with no part from moving walls, hopping defects or a change of phase. Axis 3 is c, from a cation to the anion that it bonds along c, and the tensors are averaged about it. d33f = e33/C33 and e31f = e31 − e33·C13/C33 are a clamped film's, kt² = e33²/(e33² + ε₀·ε33·C33), and the sound speed is the longitudinal one at open circuit. Stiffnesses are the slopes of the stress in the strained state, and C13 is that of σ3. The effective polar frequency is that at which one vibration with all the Born charges' strength would give the ions' part of the permittivity. The shifts are means along axis 3, for a field or a strain along it, and linearity is tested only there. Coordinations are Hoppe's effective ones.", "known_errors": ["Mean errors of r²SCAN+rVV10 against measurements at room temperature, with marks that were set beforehand: undoped wurtzites' stiffness, 5% on 15 values (mark 10%); undoped wurtzites' piezoelectric constants, 17% on 6 values (mark 20%); undoped wurtzites' static permittivity, 8% on 5 values (mark 15%); AlScN's stiffness, 5% on 14 values (mark 10%) and 8% on 6 changes with doping (mark 50%); AlScN's piezoelectric constants e, 10% on 11 values (mark 20%) and 22% on 2 changes with doping (mark 50%); AlScN's piezoelectric constants d, 13% on 7 values (mark 30%); d33 in wurtzite alloys other than AlScN, 57% on 4 values (mark 30%), which misses; their gain in d33, 37% on 6 changes with doping (mark 50%); AlN alloys' coupling, 36% on 7 values (mark 30%) and 65% on 2 changes with doping (mark 50%), which misses; AlN alloys' sound speed, 6% on 5 values (mark 7%) and 20% on 3 changes with doping (mark 50%); AlN alloys' static permittivity, 19% on 8 values (mark 20%); wurtzites' optical permittivity, 12% on 11 values (mark 10%) and 37% on 5 changes with doping (mark 50%), which misses.", "For AlN and its alloys alone, the sizes were off by these amounts: static permittivity −35 to +15% (9 values); constants e −13 to +24% (14 values); constants d −22 to +28% (9 values); coupling −4 to +94% (7 values); stiffness −16 to +14% (19 values); optical permittivity −6 to −3% (3 values).", "Most alloys' measured values are films' or resonators', and laboratories differ by up to about half, so that error may not all be the method's. Strained films, GaN's piezoelectric constants and hosts other than AlN, GaN and ZnO weren't checked against measurements.", "Against denser k-meshes, in three alloys, the semilocal permittivities, stiffnesses and e33 moved by 0.2% at most, and the shears' e by under 2%.", "In 8 polar cells VASP, along our DFT code's patterns of shifts, differed on average by 12.6% in the ions' part of ε33, 1.2% in e33 and 0.3% in C33.", "In 12 nitride alloys, the standard deviation between two or three quasi-random arrangements was 0 to 8% in e33, 1 to 12% in d33f and 0 to 5% in ε33."], "phases": {"wurtzite": {"static_permittivity_33": {"r²SCAN+rVV10": 9.79, "r²SCAN": 9.83, "PBEsol": 10.42, "LDA": 10.16}, "static_permittivity_11": {"r²SCAN+rVV10": 8.21, "r²SCAN": 8.22, "PBEsol": 8.74, "LDA": 8.56}, "optical_permittivity_33": {"r²SCAN+rVV10": 4.63, "r²SCAN": 4.62, "PBEsol": 5.05, "LDA": 4.96}, "optical_permittivity_11": {"r²SCAN+rVV10": 4.43, "r²SCAN": 4.41, "PBEsol": 4.82, "LDA": 4.74}, "e33_C_per_m2": {"r²SCAN+rVV10": 1.33, "r²SCAN": 1.28, "PBEsol": 1.39, "LDA": 1.45}, "e31_C_per_m2": {"r²SCAN+rVV10": -0.76, "r²SCAN": -0.75, "PBEsol": -0.78, "LDA": -0.81}, "e15_C_per_m2": {"r²SCAN+rVV10": -0.51, "r²SCAN": -0.49, "PBEsol": -0.52, "LDA": -0.55}, "d33f_pm_per_V": {"r²SCAN+rVV10": 3.54, "r²SCAN": 3.43, "PBEsol": 3.99, "LDA": 3.99}, "e31f_C_per_m2": {"r²SCAN+rVV10": -1.2, "r²SCAN": -1.16, "PBEsol": -1.27, "LDA": -1.32}, "thickness_coupling_kt2_percent": {"r²SCAN+rVV10": 5.1, "r²SCAN": 4.8, "PBEsol": 5.7, "LDA": 6.0}, "C33_GPa": {"r²SCAN+rVV10": 375, "r²SCAN": 373, "PBEsol": 347, "LDA": 363}, "C11_GPa": {"r²SCAN+rVV10": 386, "r²SCAN": 385, "PBEsol": 359, "LDA": 374}, "C12_GPa": {"r²SCAN+rVV10": 166, "r²SCAN": 163, "PBEsol": 159, "LDA": 168}, "C13_GPa": {"r²SCAN+rVV10": 123, "r²SCAN": 120, "PBEsol": 121, "LDA": 129}, "C44_GPa": {"r²SCAN+rVV10": 98, "r²SCAN": 99, "PBEsol": 89, "LDA": 92}, "sound_speed_along_c_km_per_s": {"r²SCAN+rVV10": 10.46, "r²SCAN": 10.44, "PBEsol": 10.13, "LDA": 10.26}, "gap_eV": {"r²SCAN+rVV10": 4.31, "r²SCAN": 4.33, "PBEsol": 3.62, "LDA": 3.83, "HSE06": 5.1}, "lattice_constants_A": {"r²SCAN+rVV10": [3.103, 5.09], "r²SCAN": [3.107, 5.096], "PBEsol": [3.111, 5.099], "LDA": [3.086, 5.059]}, "what_explains_them_in_r²SCAN+rVV10": {"c_over_a": 1.64, "mean_u": 0.378, "least_and_most_buckling_of_a_column_A": [0.46, 0.69], "volume_per_cation_site_A3": 21.22, "density_g_per_cm3": 3.611, "by_element": {"Al": {"coordination": 4.0, "bond_A": 1.881, "bader_charge_e": 2.5, "born_charge_11_33_e": [2.55, 2.68], "shift_against_N_pm_per_MV_per_cm": 0.21, "shift_against_N_pm_per_percent_of_strain": 0.72}, "Y": {"coordination": 4.0, "bond_A": 2.169, "bader_charge_e": 1.96, "born_charge_11_33_e": [3.25, 3.32], "shift_against_N_pm_per_MV_per_cm": 0.34, "shift_against_N_pm_per_percent_of_strain": 2.86}, "N": {"coordination": 3.8, "bond_A": 1.888, "bader_charge_e": -2.45, "born_charge_11_33_e": [-2.61, -2.74]}}, "mean_stress_in_the_plane_GPa": -8.9, "effective_polar_frequency_11_33_per_cm": [663, 597], "ions'_part_of_the_permittivity_33": {"linear": 5.16, "between fields of ±1 MV/cm": 5.15}, "with_the_ions_clamped": {"e33_C_per_m2": -0.57, "C33_GPa": 473}, "ions'_part_of_e33_C_per_m2": {"linear": 1.89, "between strains of ±0.5%": 1.89}}}}, "changes": {"from": "AlN with Y on 8.33% of the cation sites, as a (0001) film at 0% biaxial strain", "the wurtzite phase's static permittivity along c": {"r²SCAN+rVV10": -0.47, "r²SCAN": -0.46, "PBEsol": -0.54, "LDA": -0.53, "methods_agree_on_the_sign": "yes"}, "the wurtzite phase's e33, in C/m²": {"r²SCAN+rVV10": -0.38, "r²SCAN": -0.38, "PBEsol": -0.41, "LDA": -0.42, "methods_agree_on_the_sign": "yes"}, "the wurtzite phase's d33 with its plane clamped, in pm/V": {"r²SCAN+rVV10": -1.66, "r²SCAN": -1.63, "PBEsol": -2.0, "LDA": -1.95, "methods_agree_on_the_sign": "yes"}, "the wurtzite phase's thickness coupling kt², in %": {"r²SCAN+rVV10": -3.8, "r²SCAN": -3.6, "PBEsol": -4.3, "LDA": -4.5, "methods_agree_on_the_sign": "yes"}, "the wurtzite phase's C33, in GPa": {"r²SCAN+rVV10": 46, "r²SCAN": 45, "PBEsol": 46, "LDA": 48, "methods_agree_on_the_sign": "yes"}}, "r²SCAN+rVV10_structure_of_the_wurtzite_phase": {"cell_A": [[9.309, 0.0, 0.0], [0.0, 10.749, 0.0], [0.0, 0.0, 10.179]], "fractional_positions": {"Al": "0.9984 0.0026 0.0000; 0.1647 0.2508 0.9987; 0.0017 0.1674 0.2499; 0.1578 0.4154 0.2461; 0.9937 0.9990 0.4995; 0.1589 0.2520 0.4987; 0.9995 0.1669 0.7488; 0.1614 0.4179 0.7550; 0.9977 0.5010 0.9996; 0.1638 0.7498 0.0009; 0.0029 0.6678 0.2491; 0.1599 0.9165 0.2443; 0.9925 0.4981 0.5009; 0.1585 0.7543 0.4989; 0.0015 0.6651 0.7498; 0.1610 0.9153 0.7576; 0.3320 0.0005 0.0008; 0.5007 0.2463 0.0082; 0.3292 0.1725 0.2458; 0.5073 0.4083 0.2458; 0.5076 0.2449 0.4918; 0.3301 0.1602 0.7546; 0.3300 0.5028 0.0113; 0.4962 0.7524 0.9939; 0.3281 0.6790 0.2472; 0.5010 0.9210 0.2422; 0.5060 0.7542 0.5085; 0.3267 0.6718 0.7541; 0.5012 0.9166 0.7574; 0.6689 0.0011 0.9987; 0.8336 0.2494 0.9991; 0.6709 0.1632 0.2493; 0.8371 0.4107 0.2509; 0.6756 0.9958 0.4980; 0.8334 0.2481 0.4986; 0.6682 0.1577 0.7463; 0.8392 0.4150 0.7512; 0.6703 0.4977 0.0038; 0.8383 0.7534 0.9953; 0.8396 0.9213 0.2483; 0.6786 0.4971 0.5057; 0.8368 0.7502 0.5082; 0.6718 0.6695 0.7501; 0.8362 0.9173 0.7506", "Y": "0.3351 0.0000 0.4958; 0.4999 0.4081 0.7557; 0.3311 0.5023 0.4826; 0.6653 0.6718 0.2524", "N": "0.0005 0.0060 0.1852; 0.1638 0.2519 0.1836; 0.9980 0.1631 0.4388; 0.1375 0.4075 0.4276; 0.0004 0.0015 0.6883; 0.1676 0.2506 0.6897; 0.9997 0.1676 0.9358; 0.1657 0.4178 0.9438; 0.9963 0.5024 0.1858; 0.1629 0.7507 0.1854; 0.9976 0.6630 0.4392; 0.1417 0.9109 0.4275; 0.0000 0.4990 0.6889; 0.1627 0.7537 0.6880; 0.0009 0.6655 0.9358; 0.1635 0.9165 0.9445; 0.3295 0.0040 0.1940; 0.5022 0.2421 0.1913; 0.3299 0.1925 0.4278; 0.5289 0.4069 0.4344; 0.3293 0.9936 0.7126; 0.4977 0.2198 0.6748; 0.3333 0.1689 0.9419; 0.4967 0.4163 0.9698; 0.3329 0.5029 0.2062; 0.4786 0.7631 0.1736; 0.3345 0.6990 0.4320; 0.5273 0.9070 0.4254; 0.3140 0.5105 0.6972; 0.4984 0.7507 0.6967; 0.3298 0.6668 0.9409; 0.5017 0.9200 0.9418; 0.6708 0.9996 0.1845; 0.8360 0.2466 0.1874; 0.6726 0.1597 0.4358; 0.8346 0.4128 0.4380; 0.6687 0.9929 0.6871; 0.8316 0.2486 0.6876; 0.6658 0.1680 0.9357; 0.8342 0.4149 0.9375; 0.6730 0.4820 0.1848; 0.8553 0.7626 0.1785; 0.6693 0.6645 0.4676; 0.8355 0.9122 0.4373; 0.6868 0.5068 0.6893; 0.8388 0.7528 0.6943; 0.6675 0.6667 0.9433; 0.8341 0.9197 0.9360"}}, "run_times": ["one phase's search with PET-MAD, and its r²SCAN+rVV10 relaxations in our DFT code (96 atoms): 152 s on 4 vCPUs (AMD EPYC).", "one phase's search with PET-MAD, and its r²SCAN+rVV10 relaxations in our DFT code (96 atoms): 111 s on 8 vCPUs (AMD EPYC).", "one phase's r²SCAN+rVV10 relaxations in our DFT code as a clamped film, with starts and steps from PET-MAD (96 atoms): 79 s on 8 vCPUs (AMD EPYC).", "r²SCAN+rVV10 relaxations and responses to fields and strains, for 1 phase, in our DFT code (96 atoms): 3,173 s on 8 vCPUs (Intel Xeon).", "the phases relaxed again in r²SCAN, in our DFT code, with steps from PET-MAD (96 atoms): 108 s on 8 vCPUs (Intel Xeon).", "r²SCAN relaxations and responses to fields and strains, for 1 phase, in our DFT code (96 atoms): 703 s on 16 vCPUs (Intel Xeon).", "the phases relaxed again in PBEsol, in our DFT code, with steps from PET-MAD (96 atoms): 88 s on 8 vCPUs (Intel Xeon).", "PBEsol relaxations and responses to fields and strains, for 1 phase, in our DFT code (96 atoms): 463 s on 16 vCPUs (Intel Xeon).", "the phases relaxed again in LDA, in our DFT code, with steps from PET-MAD (96 atoms): 58 s on 8 vCPUs (Intel Xeon).", "LDA relaxations and responses to fields and strains, for 1 phase, in our DFT code (96 atoms): 338 s on 16 vCPUs (Intel Xeon).", "HSE06 single points in our DFT code, with a search for lower electronic states (96 atoms): 141 s on 16 vCPUs (Intel Xeon)."]}